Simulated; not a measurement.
{"formula": "AgHg2InS4", "space_group": "I-42m", "property": "Raman spectrum", "method": {"name": "harmonic modes at Γ, from force constants by displacements in r²SCAN+rVV10, and Born charges and Raman tensors by perturbation theory in r²SCAN, with Placzek's formula for a powder's areas at 532 nm and 300 K, off resonance", "program": "The DFT code, with our own scripts for the modes, their symmetries and their areas", "known_error": "In our tests on 40 insulators, half of 110 measured Raman lines were met within 1.4%, and nine in ten within 7%."}, "notes": ["Strongest means of largest area. Widths aren't calculated, and a narrow line may stand taller.", "Stability away from Γ wasn't calculated.", "The values leave out spin–orbit coupling.", "The remaining notes are on the crystal's structure and ground state.", "The ground state's two gaps alone don't show whether spin–orbit coupling has inverted the bands.", "r²SCAN+rVV10 puts Cu's and Ag's filled d levels too high, so such a compound's gap is typically 0.6 to 1.1 eV too narrow, and can close."], "caution": "Some of these results are doubtful; see the notes after them.", "structure": {"cell": {"a": 5.883, "c": 11.514}, "sites": [["Ag", "2a", 0, 0, 0], ["Hg", "4d", 0, 0.5, 0.25], ["In", "2b", 0, 0, 0.5], ["S", "8i", 0.2457, 0.2457, 0.3789]], "relaxed_in": "r²SCAN+rVV10", "starting_structure": "a calculated one from the Alexandria database"}, "values": {"lines_allowed_by_symmetry": 14, "strongest_line_cm-1": null, "strongest_line_percent_of_area": null, "strongest_line_efficiency_1e-9_per_cm_per_sr": null, "total_efficiency_1e-9_per_cm_per_sr": null, "lines": [{"frequency_cm-1": 21, "symmetry": "E", "area_percent_of_strongest": null, "kinetic_energy_and_motion": "Ag 42%, Hg 41%"}, {"frequency_cm-1": 24, "symmetry": "B1", "area_percent_of_strongest": null, "kinetic_energy_and_motion": "Hg 96%"}, {"frequency_cm-1": 47, "symmetry": "E", "area_percent_of_strongest": null, "kinetic_energy_and_motion": "Hg 68%, In 24%"}, {"frequency_cm-1": 53, "symmetry": "B2", "area_percent_of_strongest": null, "kinetic_energy_and_motion": "Ag 67%, In 23%"}, {"frequency_cm-1": 108, "symmetry": "E", "area_percent_of_strongest": null, "kinetic_energy_and_motion": "Ag 38%, In 28%, Hg 27%"}, {"frequency_cm-1": 118, "symmetry": "B2", "area_percent_of_strongest": null, "kinetic_energy_and_motion": "Hg 41%, In 40%"}, {"frequency_cm-1": 190, "symmetry": "B2", "area_percent_of_strongest": null, "kinetic_energy_and_motion": "S 81%; stretches Ag–S"}, {"frequency_cm-1": 208, "symmetry": "E", "area_percent_of_strongest": null, "kinetic_energy_and_motion": "S 81%"}, {"frequency_cm-1": 246, "symmetry": "E", "area_percent_of_strongest": null, "kinetic_energy_and_motion": "S 91%; stretches Ag–S"}, {"frequency_cm-1": 251, "symmetry": "A1", "area_percent_of_strongest": null, "kinetic_energy_and_motion": "S 100%; stretches Ag–S"}, {"frequency_cm-1": 280, "symmetry": "B1", "area_percent_of_strongest": null, "kinetic_energy_and_motion": "S 96%"}, {"frequency_cm-1": 304, "symmetry": "B2", "area_percent_of_strongest": null, "kinetic_energy_and_motion": "S 86%; stretches In–S"}, {"frequency_cm-1": 308, "symmetry": "E", "area_percent_of_strongest": null, "kinetic_energy_and_motion": "S 85%; stretches In–S"}, {"frequency_cm-1": 311, "symmetry": "A1", "area_percent_of_strongest": null, "kinetic_energy_and_motion": "S 100%; stretches In–S"}], "optical_modes_by_where_symmetry_allows_them": {"Raman": "2A1 + 2B1", "Raman and infrared": "4B2 + 6E", "neither Raman nor infrared": "A2"}, "mean_electronic_permittivity": null}, "ground_state": {"method": "r²SCAN+rVV10", "program": "dft", "energy_above_hull_meV_per_atom": 23, "magnetic_order": "none"}, "notes_on_the_results": {"notes": ["In r²SCAN+rVV10 the crystal has almost no gap, so any laser would be in resonance.", "In r²SCAN+rVV10 the least direct gap is only 0.22 eV, which is too small for us to rely on the response to a field.", "The response to a field didn't converge with the k-points.", "The DFT code puts the error of ε∞ at 0.8.", "In r²SCAN+rVV10 the least direct gap is only 0.22 eV, which is too small for us to rely on a response of third order. So the lines' areas, the permittivity and any longitudinal frequency are unsettled, and nothing that rests on them counts as a value.", "Its lines under 50 cm⁻¹ aren't counted among the strongest, in the shares or in the efficiencies. They lie close to the laser's own line, and their areas go nearly as the inverse square of an unsure frequency. As calculated, and in percent of the strongest line above 50 cm⁻¹, those areas are 4 at 21, 2 at 24 and 16 at 47 cm⁻¹.", "By the unsettled areas, the line of largest area above 50 cm⁻¹, at 251 cm⁻¹ and of symmetry A1, has an efficiency of 22747 × 10⁻⁹ per cm and steradian, and 37% of the area of all the transverse lines above 50 cm⁻¹. Together, they have 61046 in the same unit.", "With a least direct gap of only 0.22 eV in r²SCAN+rVV10, the Raman strengths are rough, and in our test a gap of 1.2 eV gave ZnO the wrong strongest line. They grow fast as a gap narrows, so any error in the gap shows in them, and a laser of 2.33 eV that is near the real gap, or above it, gives other strengths, by resonance.", "Polar modes are given at their transverse frequencies, with only the Raman area that is scattered within about 15 cm⁻¹ of those. Their longitudinal and oblique waves scatter at other frequencies, up to 323 cm⁻¹, and are left out of the lines, the total and the shares."]}, "run_times": {"this_property": ["r²SCAN+rVV10 finite-difference Γ-point phonons with their ground state, 2 runs (8 atoms): 2.4 min (200 k-points) and 6.0 min (800 k-points) on 16 vCPUs.", "r²SCAN DFPT permittivity and Born charges with their ground state, 2 runs (8 atoms): 37 min (200 k-points, 4,992-point non-uniform k-mesh for the field's response in a reduced basis) and 49 min (800 k-points) on 32 vCPUs.", "r²SCAN DFPT Raman tensors and χ⁽²⁾ with their ground state (8 atoms, 4×4×4 k-mesh, 1,200-point non-uniform k-mesh for the field's response in a reduced basis): 54 min on 16 vCPUs (AMD EPYC).", "Together these used 63 vCPU-hours."]}}